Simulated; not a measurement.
{"formula": "C10H16CdN2O4S4", "space_group": "P-1", "property": "spin–orbit splittings at the band edges", "method": {"name": "r²SCAN with spin–orbit coupling", "program": "dft", "known_error": "In our tests on 11 semiconductors with no atom heavier than tellurium, r²SCAN's split-off energies were typically 5% under the measured ones (in Carrier and Wei, arXiv:cond-mat/0403409), while its gaps are usually too narrow, and its spin splittings have had only one test against measurement (Sakano et al., arXiv:1205.3005)."}, "notes": ["The bands, and so the gap, were made self-consistent with spin–orbit coupling, with no atom moved.", "The crystal has an inversion, which with time reversal keeps every level twofold, so no band's spins are split.", "Coordinates of k are in the reciprocal axes of the conventional cell.", "The remaining notes are on the crystal's structure and ground state.", "The gap in r²SCAN+rVV10 is typically 20 to 30% too narrow, by our tests."], "structure": {"cell": {"a": 5.957, "b": 8.532, "c": 9.362, "alpha": 121.98, "beta": 99.22, "gamma": 93.58}, "sites": [["N", "2i", 0.3613, 0.1417, 0.1524], ["H", "2i", 0.018, 0.4406, 0.8013], ["H", "2i", 0.0156, 0.74, 0.4233], ["H", "2i", 0.3079, 0.4932, 0.3434], ["H", "2i", 0.3468, 0.4775, 0.0785], ["H", "2i", 0.4296, 0.1066, 0.7016], ["H", "2i", 0.3781, 0.4193, 0.778], ["H", "2i", 0.4388, 0.7326, 0.4727], ["H", "2i", 0.4215, 0.761, 0.0759], ["Cd", "1a", 0, 0, 0], ["C", "2i", 0.0993, 0.6773, 0.3148], ["C", "2i", 0.3315, 0.6228, 0.3466], ["C", "2i", 0.4435, 0.6007, 0.202], ["C", "2i", 0.4311, 0.7788, 0.2009], ["C", "2i", 0.4382, 0.807, 0.8038], ["O", "2i", -0.0102, 0.8138, 0.1203], ["O", "2i", 0.2145, 0.0366, 0.423], ["S", "2i", 0.1609, 0.729, 0.7355], ["S", "2i", 0.1673, 0.8497, 0.2677]], "relaxed_in": "r²SCAN+rVV10", "starting_structure": "a measured one from the Crystallography Open Database"}, "values": {"r²SCAN_gap_without_the_coupling_eV": 4.57, "r²SCAN_gap_with_the_coupling_eV": 4.57, "valence_top_at": "zone-boundary point k = (0, 0.5, 0)", "conduction_bottom_at": "near k = (0.08, 0.33, 0.25)", "valence_spin_splitting_meV": 0, "valence_spin_splitting_coefficient_α_eV_Å": 0, "conduction_spin_splitting_meV": 0, "conduction_spin_splitting_coefficient_α_eV_Å": 0}, "ground_state": {"method": "r²SCAN+rVV10", "program": "dft", "energy_above_hull_meV_per_atom": 218, "magnetic_order": "none"}, "notes_on_the_results": {"notes": ["Without the coupling, the valence edge at the zone-boundary point k = (0, 0.5, 0) has three levels within 197 meV. With it, the second pair of levels there lies 168 meV lower than the first, and the third 200 meV lower. The closest fit to one threefold level has a split-off energy of 17 meV. That doesn't count as a value, since unrelated levels can fit so small an energy by chance.", "Without the coupling, the conduction edge isn't a threefold level that lies clear of the other bands, so it gets no split-off energy.", "The remaining notes are on the crystal's structure and ground state.", "Its volume ends 8% smaller than in the measured structure from which it began. The calculation leaves out thermal and zero-point expansion."]}, "run_times": {"this_property": ["r²SCAN single point, 2 runs (37 atoms): 5 s (36 k-points) and 15 s (112 k-points) on 16 vCPUs (AMD EPYC).", "r²SCAN single point with band energies, 3 runs (37 atoms, 36 k-points): from 7 s (bands at 15 k-points) to 20 s (bands at 116 k-points) on 16 vCPUs (AMD EPYC), summing to 37 s.", "r²SCAN+SOC single point with band energies (37 atoms, 36 k-points, with a search for the band edges over many further k-points): 27 s on 16 vCPUs (AMD EPYC).", "Together these used 22 vCPU-minutes."]}}